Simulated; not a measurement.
{"formula": "La3Mn2Si2N3", "space_group": "I4/mmm", "property": "electric field gradients and quadrupole couplings", "method": {"name": "r²SCAN", "program": "dft", "known_error": "In our tests on 74 crystals, none a known magnet or with a U, 83 quadrupole couplings lay typically 10% from the measured ones, but small ones can be far off, and in four salts with nearly degenerate d orbitals Fe's Mössbauer splittings were mostly 1.6 to 3 times too large."}, "notes": ["The gradients are for atoms at rest. Vzz is the tensor's principal value of largest size. A coupling is the size of eQVzz/h, for the isotope's tabulated quadrupole moment Q (Stone, IAEA, INDC(NDS)-0833, 2021). A site's number counts its element's sites in the structure's order.", "The gradients are those of the magnetic state, whose order, uneven filling of the orbitals or slight distortion can give a site a gradient or an asymmetry that the structure's symmetry forbids. Where it makes a site's atoms differ, the largest is given. An NQR line leaves out the hyperfine field of that order, which would split it.", "The remaining notes are on the crystal's structure and ground state.", "r²SCAN can give a metal moments that are too large, or that the real one lacks, and can choose the wrong order."], "caution": "Some of these results are doubtful; see the notes after them.", "structure": {"cell": {"a": 3.826, "c": 22.809}, "sites": [["La", "2a", 0, 0, 0], ["La", "4e", 0, 0, 0.3844], ["Mn", "4d", 0, 0.5, 0.25], ["Si", "4e", 0, 0, 0.1857], ["N", "2b", 0, 0, 0.5], ["N", "4e", 0, 0, 0.1084]], "relaxed_in": "r²SCAN", "starting_structure": "a guess, made by putting other elements into another crystal's structure, and relaxing or resizing it with learned potentials"}, "values": {"sites": {"La1": {"Vzz_1e21_V_per_m2": -8.11, "asymmetry": 0.17, "isotope": "139La", "quadrupole_coupling_size_MHz": 40.4, "highest_NQR_line_MHz": 8.63}, "La2": {"Vzz_1e21_V_per_m2": -2.54, "asymmetry": 0.83, "isotope": "139La", "quadrupole_coupling_size_MHz": 12.7, "highest_NQR_line_MHz": 2.51}, "Mn": {"Vzz_1e21_V_per_m2": 2.6, "asymmetry": 0.38, "Vzz_axis": "towards a neighbouring Si", "isotope": "55Mn", "quadrupole_coupling_size_MHz": 20.7, "highest_NQR_line_MHz": 6.05}, "Si": {"Vzz_1e21_V_per_m2": -1.73, "asymmetry": 0.51}, "N1": {"Vzz_1e21_V_per_m2": 0.24, "asymmetry": 0.12, "isotope": "14N", "quadrupole_coupling_size_MHz": 0.119, "highest_NQR_line_MHz": 0.093}, "N2": {"Vzz_1e21_V_per_m2": -0.14, "asymmetry": 0.02, "isotope": "14N", "quadrupole_coupling_size_MHz": 0.072, "highest_NQR_line_MHz": 0.054}}}, "ground_state": {"method": "r²SCAN", "program": "dft", "energy_above_hull_meV_per_atom": 18, "magnetic_order": "antiferromagnetic"}, "notes_on_the_results": {"notes": ["By Löwdin's projections, Mn's d orbitals hold 5.80 electrons, and dxy + dx²−y² − (dxz + dyz)/2 − dz² is +0.12, with z along the axis of Vzz. These counts move charge from anions to cations, so they compare only between sites with like neighbours, and to about 0.03 electron. A positive imbalance makes Vzz more positive, but uneven p orbitals, which aren't counted, often outweigh it.", "At La1, La2, Si, N1 and N2, a coarser mesh of k-points may change the gradient by up to a quarter, or by 0.04 × 10²¹ V/m² where it is small.", "Where the asymmetry is near 1, Vzz's sign and axis say little.", "The remaining notes are on the crystal's structure and ground state.", "In its magnetic order, a distortion strains the crystal by up to 1.4% and shifts atoms by up to 0.09 Å, which is averaged out in the structure that is given.", "The ground state's bands, in r²SCAN, touch or overlap only slightly, and that functional can close a real gap."]}, "run_times": {"this_property": ["r²SCAN single point with electric field gradients, 2 runs (20 atoms, spin-polarised): 44 s (320 k-points) and 3.4 min (756 k-points) on 16 vCPUs (AMD EPYC).", "r²SCAN single point (20 atoms, 400 k-points, spin-polarised): 1.7 min on 16 vCPUs (AMD EPYC).", "Together these used 92 vCPU-minutes."]}}